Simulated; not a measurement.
{"formula": "BaAuF4", "space_group": "I4/mcm", "property": "electric field gradients and quadrupole couplings", "method": {"name": "r²SCAN", "program": "dft", "known_error": "These runs use the DFT code's usual PAW data, as the ground state did."}, "notes": ["The gradients are for atoms at rest. Vzz is the tensor's principal value of largest size. A coupling is the size of eQVzz/h, for the isotope's tabulated quadrupole moment Q (Stone, IAEA, INDC(NDS)-0833, 2021).", "Spin–orbit coupling is left out, which can move the gradients at and beside Au. In our tests it moved some heavy elements' by next to nothing, and Bi's in Bi₂Se₃ by over half.", "The gradients are those of the magnetic state, whose order, uneven filling of the orbitals or slight distortion can give a site a gradient or an asymmetry that the structure's symmetry forbids. Where it makes a site's atoms differ, the largest is given. An NQR line leaves out the hyperfine field of that order, which would split it.", "The remaining notes are on the crystal's structure and ground state.", "With spin–orbit coupling a gap in r²SCAN is usually too narrow, so it needn't be nearer the real one than the gap without.", "r²SCAN can choose the wrong magnetic order, or give one to a crystal that really has none."], "caution": "The crystal's structure or ground state is in some doubt; see the notes after the results.", "values": {"sites": {"Ba": {"Vzz_1e21_V_per_m2": 7.52, "asymmetry": 0.0, "isotope": "137Ba", "quadrupole_coupling_size_MHz": 42.9, "highest_NQR_line_MHz": 21.5}, "Au": {"Vzz_1e21_V_per_m2": 2.77, "asymmetry": 0.34, "Vzz_axis": "at right angles to c", "isotope": "197Au", "quadrupole_coupling_size_MHz": 36.7, "highest_NQR_line_MHz": 18.7}, "F": {"Vzz_1e21_V_per_m2": 12.2, "asymmetry": 0.13}}}, "structure": {"cell": {"a": 6.178, "c": 11.395}, "sites": [["Ba", "4a", 0, 0, 0.25], ["Au", "4d", 0, 0.5, 0], ["F", "16l", 0.1732, 0.6732, 0.1288]], "relaxed_in": "r²SCAN", "starting_structure": "a calculated one from the Alexandria database"}, "ground_state": {"method": "r²SCAN", "program": "dft", "energy_above_hull_meV_per_atom": 71, "magnetic_order": "antiferromagnetic"}, "notes_on_the_results": {"notes": ["By Löwdin's projections in the DFT code, Au's d orbitals hold 9.23 electrons, and dxy + dx²−y² − (dxz + dyz)/2 − dz² is −0.53, with z along the axis of Vzz. These counts move charge from anions to cations, so they compare only between sites with like neighbours, and to about 0.03 electron. A positive imbalance makes Vzz more positive, but uneven p orbitals, which aren't counted, often outweigh it.", "The gradient at Au is less sure than the known error says. Those of linear gold(I) were 11 to 38% too small, and those of square-planar gold(III) up to 1.9 mm/s off, most of all where the measured one is near zero.", "The remaining notes are on the crystal's structure and ground state.", "Without a U, the gap in r²SCAN of a compound with moments on an open d shell can be several times too narrow."]}, "run_times": {"this_property": ["r²SCAN single point with electric field gradients (24 atoms, 100 k-points, spin-polarised): 63 s on 4 vCPUs (Intel Xeon).", "r²SCAN single point (24 atoms, 100 k-points, spin-polarised): 26 s on 16 vCPUs (AMD EPYC).", "Together these used 11 vCPU-minutes."]}}